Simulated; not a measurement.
{"formula": "BaIr12B6", "space_group": "R-3m", "property": "orbital make-up of the electronic states", "method": {"name": "r²SCAN, with Löwdin's projections of the states", "program": "our DFT code", "known_error": "In our tests on 61 crystals, our DFT code and VASP agreed within 0.05 eV on a centre and 1 point on a share nine times in ten, but another choice of orbitals often changes a share by 10 to 60% of itself, and typically moves a centre by 0.1 eV, or by 0.3 for an early metal's d and 0.7 for a metal's p."}, "notes": ["Our DFT code projects the states on free atoms' orbitals, made orthogonal by Löwdin's method, and our own script averages over energy, so counts and shares are approximate.", "A shell's centre is the mean energy of the middle 80% of its filled states, over all its element's atoms, and its marks are the means around their 10% and 90% points. Its count includes its share of the bonds, so a formally empty shell has one too.", "Energies are from the Fermi level, and states are counted down to −12 eV, or −17 for Ba 5p and B 2p. A shell may have gaps between its marks, so its centre is a mean and needn't be a level. Weight in a distant band can pull a mark far out, and the centre too.", "Densities of states are of both spins, and are converged to about 5%, except beside narrow peaks and in dips. Those at the Fermi level are averaged over about 0.1 eV, so beside a steep edge they take in its tail.", "The rest of the states lies in shells that aren't named, such as most elements' outer s, or in no orbital, as between the atoms. Most metals' empty p shells aren't projected on, so their neighbours' counts and shares take in part of that weight.", "The empty d shell of Ba is projected on for the shares, and not for the counts.", "The d shell of Ba is wide enough to take in part of the neighbours' states, so its weight at the Fermi level can be too high.", "These states are calculated without spin–orbit coupling, which would split Ba 5p and Ir 5d."], "values": {"filled_shells": {"Ba 5p": {"electrons_per_atom": 6.0, "centre_eV": -12.73, "lower_mark_eV": -13.0, "upper_mark_eV": -10.4}, "Ir 5d": {"electrons_per_atom": 7.8, "centre_eV": -3.8, "lower_mark_eV": -7.2, "upper_mark_eV": -1.0}, "B 2p": {"electrons_per_atom": 2.6, "centre_eV": -5.37, "lower_mark_eV": -8.4, "upper_mark_eV": -2.0}}, "states_at_the_fermi_level_per_eV_per_atom": 0.69, "mean_states_per_eV_per_atom_in_ranges_from_the_fermi_level": {"−1.5 to 0 eV": 0.66, "−0.3 to 0 eV": 0.62, "0 to 0.3 eV": 0.61, "0 to 1.5 eV": 0.47}, "shares_at_the_fermi_level_percent": {"Ir 5d": 86, "B 2p": 5, "Ba 5d": 2, "the rest": 7}, "states_at_the_fermi_level_per_eV_per_atom_of_its_element": {"Ba 5d": 0.21, "Ir 5d": 0.95, "B 2p": 0.11}}, "structure": {"cell": {"a": 10.247, "c": 8.247}, "sites": [["Ba", "3a", 0, 0, 0], ["Ir", "18g", 0.3647, 0, 0.5], ["Ir", "18h", 0.0887, 0.9113, 0.3631], ["B", "18h", 0.1444, 0.8556, 0.6284]], "relaxed_in": "r²SCAN", "starting_structure": "a calculated one from the Alexandria database"}, "ground_state": {"method": "r²SCAN", "program": "our DFT code", "energy_above_hull_meV_per_atom": 31, "magnetic_order": "none"}, "notes_on_the_results": {"notes": ["Within 1.5 eV of the Fermi level the density of states, per eV and atom and averaged over about 0.1 eV, is highest (1.08) at −1.45 eV. Within 1.5 eV of the Fermi level it is lowest (0.35) at +0.70 eV."]}, "run_times": {"this_property": ["Our DFT code, r²SCAN single point with density of states, 2 runs (19 atoms, 6×6×6 k-mesh, 11×11×11 k-mesh for the density of states): 24 to 31 s each on 16 vCPUs (AMD EPYC).", "Of these, the runs added for the analysis of the shells (methods run: r²SCAN) used 8.3 vCPU-minutes.", "Of these, the runs added for the analysis of the Fermi level (methods run: r²SCAN) used 6.4 vCPU-minutes.", "A calculation may also rest on runs that weren't added for it."]}}